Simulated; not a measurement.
{"formula": "Ag4Ga3", "space_group": "R-3", "property": "electric field gradients and quadrupole couplings", "method": {"name": "r²SCAN", "program": "dft", "known_error": "In our tests on 74 crystals, 83 quadrupole couplings of various elements lay typically 10% from the measured ones, and within 25% four times in five, though small ones can be far off."}, "notes": ["The gradients are for atoms at rest. Vzz is the tensor's principal value of largest size. A coupling is the size of eQVzz/h, for the isotope's tabulated quadrupole moment Q (Stone, IAEA, INDC(NDS)-0833, 2021). A site's number counts its element's sites in the structure's order."], "caution": "Some of these results are doubtful; see the notes after them.", "structure": {"cell": {"a": 11.964, "c": 5.862}, "sites": [["Ag", "3a", 0, 0, 0], ["Ag", "3b", 0, 0, 0.5], ["Ag", "18f", 0.0352, 0.2408, 0.3109], ["Ga", "18f", 0.04, 0.228, 0.808]], "relaxed_in": "r²SCAN", "starting_structure": "a calculated one from the Alexandria database"}, "values": {"sites": {"Ag1": {"Vzz_1e21_V_per_m2": -0.34, "asymmetry": 0.0}, "Ag2": {"Vzz_1e21_V_per_m2": null}, "Ag3": {"Vzz_1e21_V_per_m2": 3.84, "asymmetry": 0.9}, "Ga": {"Vzz_1e21_V_per_m2": 5.91, "asymmetry": 0.36, "Vzz_axis": "at 69° to its shortest bond (to Ag)", "isotope": "69Ga", "quadrupole_coupling_size_MHz": 24.4, "highest_NQR_line_MHz": 12.5}}}, "ground_state": {"method": "r²SCAN", "program": "dft", "energy_above_hull_meV_per_atom": 76, "magnetic_order": "none"}, "notes_on_the_results": {"notes": ["In 10²¹ V/m², Vzz comes out as +0.19 (asymmetry 0.00) at Ag2. That isn't given as a value, since it changes much with the k-points.", "By Löwdin's projections, Ga's p orbital along the axis of Vzz holds 0.69 electrons, and the two across it 0.84 each on average. These counts move charge from anions to cations, so they compare only between sites with like neighbours, and to about 0.03 electron. In our tests an imbalance of under 0.2 electron followed the gradient poorly.", "At Ag1 and Ag3, a coarser mesh of k-points may change the gradient by up to a quarter, or by 0.04 × 10²¹ V/m² where it is small.", "Where the asymmetry is near 1, Vzz's sign and axis say little.", "The remaining notes are on the crystal's structure and ground state.", "The crystal's relaxation moved far from the starting structure."]}, "run_times": {"this_property": ["r²SCAN single point with electric field gradients, 2 runs (14 atoms): 6 s (490 k-points) and 23 s (864 k-points) on 16 vCPUs.", "r²SCAN single point (14 atoms, 490 k-points): 25 s on 16 vCPUs (Intel Xeon).", "Together these used 14 vCPU-minutes."]}}